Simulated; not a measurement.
{"formula": "Rb2Ag2F7", "space_group": "P-1", "property": "refractive index and optical absorption", "method": {"name": "r²SCAN by independent particles, moved to HSE06's gap, without excitons, local fields, phonons or spin–orbit coupling", "program": "dft", "known_error": "We have no test on magnets, and in our tests on 54 other crystals with direct gaps over 1.2 eV, it missed the refractive index measured below the gap by 3% on average."}, "notes": ["In a magnet one shift for all transitions is crude, and those within an ion's own shell, which colour many such crystals, are missing.", "The onsets share the error of HSE06's gap. We have no test on such magnets, and in our tests on 44 magnetic insulators of 3d metals HSE06 missed the measured gap by 0.7 eV on average.", "The remaining notes are on the crystal's structure and ground state.", "r²SCAN can choose the wrong magnetic order, or give one to a crystal that really has none."], "caution": "Some of these results are doubtful; see the notes after them.", "structure": {"cell": {"a": 5.705, "b": 5.456, "c": 7.585, "alpha": 87.67, "beta": 72.77, "gamma": 88.51}, "sites": [["Rb", "2i", 0.4032, 0.3053, 0.311], ["Ag", "2i", 0.073, 0.2977, 0.8255], ["F", "1a", 0, 0, 0], ["F", "2i", 0.1252, 0.5803, 0.6448], ["F", "2i", 0.2478, 0.5627, 0.0343], ["F", "2i", 0.3981, 0.1692, 0.6853]], "relaxed_in": "r²SCAN", "starting_structure": "a calculated one from the Alexandria database"}, "values": {"refractive_index_at_long_wavelengths": 2.01, "electronic_permittivity": 4.41, "refractive_index_at_589_nm": 1.05, "refractive_index_at_589_nm_by_polarisation": {"at 40° from b": 0.07, "at 40° from c": 1.43, "at 46° from a": 1.66}, "birefringence_at_long_wavelengths": 1.436, "birefringence_at_589_nm": 1.586, "abbe_number": null, "onset_of_direct_absorption_at_1_per_μm_eV": 1.23, "onset_above_band_gap_eV": 0.03, "onset_of_direct_absorption_at_10_per_μm_eV": 1.25, "direct_absorption_at_589_nm_per_μm": 8.4, "efficiency_of_an_ideal_solar_cell_0.5_μm_thick_by_direct_absorption_percent": 14.8}, "ground_state": {"method": "r²SCAN", "program": "dft", "energy_above_hull_meV_per_atom": 78, "magnetic_order": "antiferromagnetic", "kind_of_order_is_decided_in_this_method": false}, "notes_on_the_results": {"notes": ["Every transition is moved up by 0.52 eV, which makes the least direct gap 1.23 eV, as in HSE06. The band gap in HSE06 is 1.21 eV, and without phonons nothing is absorbed between the two.", "The transition across r²SCAN's least direct gap is weak: its Kane energy 2|p|²/m is 0.11 eV, as a mean over polarisations. No transition at that point up to 3.0 eV higher has a mean Kane energy of 1 eV. But absorption is strong just above that gap, so the transition across the least direct gap doesn't describe the edge.", "Some polarisation reaches 1 per μm at 1.23 eV, and each has done so by 3.03 eV. But they don't all reach it at once until 5.40 eV.", "Up to 8 eV, the mean ε₂, smoothed by 0.1 eV, has 5 peaks, of which the lowest in energy and the most prominent are 14 at 1.4 eV, 0.51 at 2.7 eV, 1.4 at 3.9 eV and 5.2 at 4.8 eV.", "Light of 589 nm lies above the direct gap, so the index there is the real part of a complex one, which we haven't tested and which can change fast with the wavelength. The mean index rises by 0.4828 from 656 to 486 nm, for an Abbe number of 0.1, which doesn't count, since the crystal absorbs at or near those wavelengths.", "The mean indices, the absorption, its onsets and the efficiency are from n and k averaged over the three principal polarisations, whose permittivities are the eigenvalues of the complex tensor. The electronic permittivity is the mean of those eigenvalues in the static limit, and so needn't be the mean index squared. At 589 nm the three polarisations have indices of 0.07, 1.43 and 1.66, and coefficients 4πk/λ of 24, 0.07 and 0.82 per μm. The onsets that are given for single polarisations are for linear ones, which needn't be these. Where the polarisations differ much, a real film or powder can be far from their mean, depending on its grains' size and orientation. For the first polarisation, ε₁ is negative, and a flat face would reflect 88% of the light, so the coefficient says how fast light dies away inside the crystal, and not how much of a beam is absorbed. Strong transitions at lower photon energies push at least one polarisation's ε₁ near or below zero there. Local fields and those transitions' lifetimes would move and weaken that resonance, so the values at this wavelength are only rough.", "Sunlight (AM1.5G) offers 39.7 mA/cm² above the band gap of 1.21 eV, of which a film 500 nm thick on a mirror, with no reflection at its front, absorbs 18.1. With only the radiative loss of a perfect absorber with that gap, a film's efficiency would be 14.8%.", "At photon energies where a polarisation has a negative ε₁ and an ε₂ under 0.05, it reflects light and hardly absorbs it, so its k counts as zero in the absorption, the onsets and the efficiency. That holds for a uniform film, and for these smeared lines, which have no far tails. Lines with tails could absorb much of that light, and so could a film of very fine grains, unless all three ε₁ are negative. Counting that k would raise the efficiency from 14.8 to 29.3%. Part of the solar current comes from photon energies at which a polarisation has a negative ε₁, and a flat face would reflect over 90% of its light. Leaving those k out would lower the efficiency from 14.8 to 12.4%.", "The remaining notes are on the crystal's structure and ground state.", "The magnetic order is undecided, since the lowest states are too close to rank with confidence.", "The gap depends on the order: in r²SCAN and on the same k-points, another state, with a net moment of 1.0 μB per formula unit, has a gap that is 0.11 eV narrower.", "Where a spin is spread over several atoms, as here, the gap in r²SCAN was typically about half of HSE06's in our tests."]}, "run_times": {"this_property": ["HSE06 single point with band energies (22 atoms, 18 k-points, bands at 10 k-points, spin-polarised): 3.2 min on 16 vCPUs (Intel Xeon).", "r²SCAN single point with independent-particle optics (22 atoms, 96 k-points, 48-point k-mesh for the optics, 191 bands, k·p interpolation between the k-points, spin-polarised): 99 s on 16 vCPUs (Intel Xeon).", "r²SCAN single point with independent-particle optics (22 atoms, 96 k-points, 1 k-point for the optics, 31 empty bands, spin-polarised): 49 s on 16 vCPUs (Intel Xeon).", "Together these used 91 vCPU-minutes."]}}